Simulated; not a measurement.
{"formula": "Sc2TiVO6", "space_group": "R3", "property": "lattice thermal conductivity", "of": {"temperature_K": 300}, "method": {"name": "the phonons' Boltzmann equation with three-phonon, four-phonon and isotope scattering but none by spins, and wave-like tunnelling between branches, on forces from r²SCAN+U", "program": "The DFT code, phono3py 4.13 and FourPhonon 1.3, with our own scripts for the force constants", "known_error": "In our test of r²SCAN near 300 K on 44 crystals that are bonded in three dimensions, it lay typically 13% above single crystals' measured values and 50% above polycrystals', and one in ten was off by a factor of 2. None of those was a metal or a magnet, or held hydrogen."}, "notes": ["The conductivity is a mean over directions, for the perfect lattice as it is at 0 K, whether or not that survives to this temperature.", "The force constants were fitted to the forces in 70 randomly displaced supercells, with Born charges found by perturbation theory with PBEsol+U, on the crystal as relaxed in that, with a U of 2.4 eV on V.", "The strongest bonds set the cubic forces' share, which says little of a loosely held atom.", "The carriers' medians are weighted by the heat that each mode carries, and that of the free path needn't be the product of the other two. These medians follow whichever modes still carry the heat, so more scattering can raise them.", "Branches are counted from the lowest at each wavevector.", "The phonons' mesh has 1,089 wavevectors, and a listed mode's share of the heat is that of all its equivalent wavevectors together. The modes nearest Γ also stand for the longer waves that the mesh misses, so their shares, and those of the lowest frequencies, depend on the mesh.", "Tunnelling between branches is in the conductivity, and is left out of the shares of the heat and of the medians.", "The crystal is taken as perfectly ordered, and any mixing of its elements on one kind of site, as in a solid solution, would usually lower the conductivity, and greatly if their masses differ widely.", "An element's sites are numbered in the order in which the structure lists them.", "The heat capacity and the diffusivity too are the vibrations' alone.", "Wavevectors q are in the reciprocal axes of the conventional cell.", "The remaining notes are on the crystal's structure and ground state.", "In our tests on oxides, the gap in r²SCAN with a U missed measured ones by 0.5 eV on average, and was about as often too wide as too narrow.", "r²SCAN+U can choose the wrong magnetic order, or give one to a crystal that really has none."], "values": {"conductivity_W_per_m_K": 12, "conductivity_by_axis_W_per_m_K": {"a": 12, "b": 12, "c": 12}, "isotopically_pure_conductivity_W_per_m_K": 12, "conductivity_in_100_nm_grains_W_per_m_K": 7.2, "frequency_below_which_heat_is_carried_in_100_nm_grains_cm-1": {"50%": 116, "90%": 248}, "percent_of_heat_by_the_lowest_three_branches_in_100_nm_grains": 76, "lattice_thermal_diffusivity_mm2_per_s": 4.3, "isochoric_heat_capacity_MJ_per_m3_K": 2.85, "heat_carriers": {"median_free_path_nm": 62, "median_speed_km_per_s": 4.3, "median_lifetime_ps": 12, "percent_of_heat_capacity_that_carries_half_the_heat": 0.65}, "frequency_below_which_heat_is_carried_cm-1": {"50%": 85, "90%": 206}, "percent_of_heat_by_frequency_cm-1": {"0 to 50": 20, "50 to 100": 40, "100 to 150": 21, "150 to 200": 8, "200 to 250": 5, "250 to 300": 3, "over 300": 3}, "percent_of_heat_by_branch": {"1": 28, "2": 28, "3": 30, "4": 2, "5": 2, "6": 2, "7 to 30": 8}, "modes_that_carry_the_most_heat": [{"branch": 3, "at": "q = (1/11, 0, 0)", "equivalent_wavevectors": 6, "frequency_cm-1": 57, "speed_km_per_s": 8.5, "lifetime_ps": 40, "percent_of_heat": 8.1}, {"branch": 1, "at": "q = (1/11, 0, 0)", "equivalent_wavevectors": 6, "frequency_cm-1": 28, "speed_km_per_s": 4.3, "lifetime_ps": 80, "percent_of_heat": 4.1}, {"branch": 3, "at": "q = (0, 0, 1/3)", "equivalent_wavevectors": 2, "frequency_cm-1": 62, "speed_km_per_s": 7.7, "lifetime_ps": 46, "percent_of_heat": 3.5}, {"branch": 1, "at": "q = (0, 1/11, 1/3)", "equivalent_wavevectors": 6, "frequency_cm-1": 45, "speed_km_per_s": 4.3, "lifetime_ps": 64, "percent_of_heat": 3.4}, {"branch": 2, "at": "q = (1/11, 0, 0)", "equivalent_wavevectors": 6, "frequency_cm-1": 33, "speed_km_per_s": 4.7, "lifetime_ps": 48, "percent_of_heat": 3.0}, {"branch": 2, "at": "q = (0, 1/11, 1/3)", "equivalent_wavevectors": 6, "frequency_cm-1": 48, "speed_km_per_s": 4.6, "lifetime_ps": 47, "percent_of_heat": 2.8}, {"branch": 3, "at": "q = (1/11, 0, 1/3)", "equivalent_wavevectors": 6, "frequency_cm-1": 86, "speed_km_per_s": 8.0, "lifetime_ps": 15, "percent_of_heat": 2.6}, {"branch": 1, "at": "q = (1/11, 0, 1/3)", "equivalent_wavevectors": 6, "frequency_cm-1": 44, "speed_km_per_s": 4.3, "lifetime_ps": 42, "percent_of_heat": 2.2}], "heat_capacity_weighted_anharmonic_linewidth_percent_of_frequency": 1.5, "cubic_forces_at_classical_thermal_displacements_percent_of_harmonic": 15, "four_phonon_percent_of_heat_carrying_phonons_scattering": 3, "tunnelling_percent_of_conductivity": 3}, "structure": {"cell": {"a": 5.223, "c": 14.041}, "sites": [["Sc", "3a", 0, 0, 0], ["Sc", "3a", 0, 0, 0.4963], ["Ti", "3a", 0, 0, 0.2061], ["V", "3a", 0, 0, 0.7032], ["O", "9b", 0.0361, 0.3413, 0.2702], ["O", "9b", 0.0448, 0.6725, 0.7746]], "relaxed_in": "r²SCAN+U (U = 1.4 eV on Ti and 1 eV on V)", "starting_structure": "a calculated one from the Alexandria database"}, "ground_state": {"method": "r²SCAN+U", "program": "dft", "energy_above_hull_meV_per_atom": 31, "magnetic_order": "antiferromagnetic"}, "notes_on_the_results": {"notes": ["The forces are those of the antiferromagnetic state that was calculated, at 0 K. Its spins then have less symmetry than the crystal, so the fit averages the force constants over their domains, and misses the harmonic forces by 0.9%. Heat that the spins carry is left out, and so is their scattering of phonons. That scattering would lower the lattice's part, above all where the spins are disordered. In our test at 300 K, MnF₂, MnO and MnTe, and NiO and Fe₂O₃ with a U, came out at 0.7 to 1.4 times their measured conductivities, but Cr₂O₃ at 3.4 times.", "The conductivity would be 3% higher without four-phonon scattering, and unchanged in the relaxation-time approximation.", "Our own correction for the longest sound waves, which phono3py's mesh samples poorly, gives 14% of the conductivity.", "The grains' walls are taken to scatter every phonon. The conductivity in grains includes 0.38 W/(m K) of tunnelling, which was calculated again with the walls' scattering added to the modes' widths.", "Tunnelling isn't calculated again for the mean values without four-phonon scattering and with one isotope of each element, but is held at 0.37 W/(m K).", "By the fitted force constants, the lowest optical mode at Γ is 200 cm⁻¹, moving the atoms mostly along c, with 56% of its kinetic energy on Sc (31% on Sc2 and 25% on Sc1), 26% on Ti and 16% on V; and the lowest mode of the waves that double the cell, at q = (0, 1/2, 1), is 135 cm⁻¹, with 42% of its kinetic energy on Sc (23% on Sc1 and 19% on Sc2), 24% on O (12% on O1 and 12% on O2), 19% on Ti and 15% on V. A mode can be low because its atoms are heavy, so these shares needn't show which atom is held most loosely.", "A separate calculation of its harmonic spectrum, by frozen waves, found no imaginary mode at its own wavevectors."]}, "run_times": {"this_property": ["Drawing of randomly displaced supercells: 2 s on 4 vCPUs (AMD EPYC).", "r²SCAN+U single point, 74 runs (spin-polarised): from 26 s (60 atoms, 12 k-points) to 2.1 min (100 atoms, 18 k-points) on 16 vCPUs (AMD EPYC), summing to 65 min.", "PBEsol+U single point (20 atoms, 48 k-points, spin-polarised): 38 s on 4 vCPUs (AMD EPYC).", "PBEsol+U single point (20 atoms, 192 k-points, spin-polarised): 26 s on 16 vCPUs (AMD EPYC).", "PBEsol+U relaxation (20 atoms, 48 k-points, spin-polarised, 6 steps): 22 s on 16 vCPUs (AMD EPYC).", "PBEsol+U single point with band energies, 2 runs (20 atoms, 192 k-points, spin-polarised): 34 s (bands at 52 k-points) and 57 s (bands at 156 k-points) on 16 vCPUs (AMD EPYC).", "PBEsol+U DFPT permittivity and Born charges with their ground state (20 atoms, 96 k-points, further k-points of its own for the field's response, spin-polarised): 89 s on 16 vCPUs (AMD EPYC).", "phono3py and FourPhonon, phonon Boltzmann transport with three-phonon scattering and randomly sampled four-phonon processes, after a fit of force constants to given forces (10 atoms, 1,089 three-phonon q-points): 4.6 min on 16 vCPUs (AMD EPYC).", "Together these used 20 vCPU-hours."]}}